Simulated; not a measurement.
{"formula": "Y2Si2O7", "space_group": "C2/m", "property": "spin–orbit splittings at the band edges", "method": {"name": "r²SCAN with spin–orbit coupling", "program": "dft", "known_error": "In our tests on 11 semiconductors with no atom heavier than tellurium, r²SCAN's split-off energies were typically 5% under the measured ones (in Carrier and Wei, arXiv:cond-mat/0403409), while its gaps are usually too narrow, and its spin splittings have had only one test against measurement (Sakano et al., arXiv:1205.3005)."}, "notes": ["The bands, and so the gap, were made self-consistent with spin–orbit coupling, with no atom moved.", "The crystal has an inversion, which with time reversal keeps every level twofold, so no band's spins are split.", "The remaining notes are on the crystal's structure and ground state.", "The gap in r²SCAN is typically 20 to 30% too narrow, by our tests."], "values": {"r²SCAN_gap_without_the_coupling_eV": 5.45, "r²SCAN_gap_with_the_coupling_eV": 5.46, "valence_top_at": "Γ", "conduction_bottom_at": "Γ", "valence_spin_splitting_meV": 0, "valence_spin_splitting_coefficient_α_eV_Å": 0, "conduction_spin_splitting_meV": 0, "conduction_spin_splitting_coefficient_α_eV_Å": 0}, "structure": {"cell": {"a": 6.884, "b": 8.992, "c": 4.733, "beta": 101.81}, "sites": [["Y", "4g", 0, 0.3066, 0], ["Si", "4i", 0.2178, 0, 0.4127], ["O", "2c", 0, 0, 0.5], ["O", "4i", 0.3798, 0, 0.7143], ["O", "8j", 0.2357, 0.1489, 0.2224]], "relaxed_in": "r²SCAN", "starting_structure": "a measured one from the Crystallography Open Database"}, "ground_state": {"method": "r²SCAN", "program": "dft", "energy_above_hull_meV_per_atom": 0, "magnetic_order": "none"}, "notes_on_the_results": {"notes": ["Without the coupling, neither edge is a threefold level that lies clear of the other bands, so no split-off energy is given."]}, "run_times": {"this_property": ["r²SCAN+SOC single point with band energies (11 atoms, 75 k-points, with a search for the band edges): 29 s on 16 vCPUs (AMD EPYC)."]}}